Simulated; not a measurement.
{"formula": "RbCrCl3", "space_group": "C2/c", "property": "phonon spectrum", "method": {"name": "harmonic phonons by finite displacements in r²SCAN+U+rVV10", "program": "The DFT code for the forces and phonopy 4.13 for the interpolation, with our own scripts for the force constants and sums", "known_error": "In our tests of r²SCAN on magnetic insulators, mostly with a U, the highest optical frequency at Γ, without any longitudinal shift, was typically 1% from the measured one and at worst 35% (17 crystals), and the entropy, which lacks the spins' part, up to 22% too low (4)."}, "notes": ["The force constants are from frozen waves at 6 distinct wavevectors, on a superlattice that is at least 13 Å across.", "The LO–TO splitting is from Born charges and ε∞ found by perturbation theory with PBEsol+U, on the crystal as relaxed in PBEsol+U, with a U of 2.8 eV on Cr, so the longitudinal modes and the highest frequency are less sure than the rest.", "The optical frequencies at Γ are without the shift of the longitudinal modes.", "The sums over the modes are given whether or not the crystal survives to each temperature, and leave out anharmonicity, thermal expansion and the spins' part.", "The forces are those of its calculated ferrimagnetic order at 0 K.", "An instability between the calculated wavevectors could be missed, as could a weak one to a uniform strain.", "The Debye temperature is that of a Debye spectrum with the same mean frequency, and can lie far from the usual one, which rests on the sound waves.", "The dispersion's lines are in the reciprocal axes of the conventional cell, and run from Γ up to the wave that doubles the primitive cell. A point with * is interpolated, which is least sure for the lowest branches, and can make a real mode imaginary. At ζ = 0 the longitudinal modes have their shift for that direction.", "Wavevectors q are in the reciprocal axes of the conventional cell.", "The remaining notes are on the crystal's structure and ground state.", "In our tests on five chlorides and bromides, the gap in r²SCAN with a U was up to 1.5 eV too narrow.", "r²SCAN+U+rVV10 can choose the wrong magnetic order, or give one to a crystal that really has none."], "structure": {"cell": {"a": 12.089, "b": 6.941, "c": 12.392, "beta": 93.18}, "sites": [["Rb", "8f", 0.166, 0.4816, 0.3712], ["Cr", "4a", 0, 0, 0], ["Cr", "4e", 0, 0.9653, 0.25], ["Cl", "8f", 0.0789, 0.2137, 0.1399], ["Cl", "8f", 0.0842, 0.2738, 0.6428], ["Cl", "8f", 0.1674, 0.0145, 0.9073]], "relaxed_in": "r²SCAN+U+rVV10 (U = 1 eV on Cr)", "starting_structure": "a calculated one from the Materials Project"}, "values": {"has_imaginary_modes": false, "highest_frequency_cm-1": 338, "optical_frequencies_at_gamma_cm-1": [33, 35, 35, 43, 45, 50, 53, 60, 60, 65, 69, 70, 72, 73, 75, 77, 82, 84, 86, 86, 99, 113, 114, 116, 120, 124, 124, 125, 130, 140, 143, 145, 146, 154, 155, 162, 163, 166, 170, 179, 184, 193, 198, 209, 213, 238, 254, 258, 271, 274, 287, 302, 312, 312, 321, 326, 328], "highest_longitudinal_frequency_at_gamma_cm-1": 338, "frequencies_at_zone_boundary_cm-1": {"q = (0, 0, 1/2)": [16, 16, 18, 18, 41, 41, 45, 45, 57, 57, 62, 62, 65, 65, 71, 71, 73, 73, 75, 75, 87, 87, 94, 94, 101, 101, 117, 117, 128, 128, 140, 140, 145, 145, 145, 145, 159, 159, 161, 161, 168, 168, 182, 182, 198, 198, 211, 211, 244, 244, 268, 268, 289, 289, 308, 308, 321, 321, 327, 327], "q = (1/2, 1/2, 0)": [22, 35, 36, 40, 41, 45, 55, 58, 59, 61, 65, 67, 68, 75, 76, 76, 80, 82, 83, 86, 93, 96, 96, 100, 110, 114, 117, 122, 125, 126, 130, 133, 141, 142, 143, 144, 152, 158, 160, 163, 169, 170, 178, 179, 200, 206, 207, 221, 242, 248, 255, 266, 275, 280, 304, 310, 311, 316, 322, 334], "q = (1, 0, 0)": [34, 39, 41, 44, 44, 44, 50, 50, 52, 66, 66, 68, 69, 70, 72, 75, 77, 77, 81, 84, 85, 94, 100, 100, 108, 112, 114, 117, 123, 124, 126, 134, 142, 142, 143, 145, 154, 157, 163, 164, 166, 169, 182, 182, 195, 196, 213, 215, 249, 250, 255, 266, 270, 287, 302, 312, 315, 316, 323, 335], "q = (1/2, 1/2, 1/2)": [36, 37, 37, 39, 46, 49, 54, 56, 60, 61, 65, 66, 70, 72, 76, 76, 77, 79, 84, 86, 90, 92, 95, 95, 109, 112, 118, 121, 126, 127, 136, 137, 142, 143, 144, 145, 155, 156, 160, 161, 169, 169, 178, 180, 197, 206, 210, 220, 243, 244, 261, 262, 277, 280, 305, 307, 314, 316, 327, 329], "q = (1, 0, 1/2)": [37, 37, 40, 40, 46, 46, 53, 53, 66, 66, 68, 68, 68, 68, 71, 71, 75, 75, 82, 82, 86, 86, 95, 95, 108, 108, 115, 115, 124, 124, 138, 138, 141, 141, 143, 143, 157, 157, 164, 164, 166, 166, 182, 182, 195, 195, 214, 214, 247, 247, 261, 261, 281, 281, 306, 306, 316, 316, 329, 329]}, "dispersion_cm-1": {"(ζ, 0, 0)": {"ζ = 0": [0, 0, 0, 33, 35, 35, 43, 45, 53, 55, 60, 60, 65, 69, 70, 72, 73, 75, 77, 82, 84, 86, 99, 99, 113, 114, 119, 120, 124, 124, 126, 130, 140, 143, 145, 146, 154, 162, 162, 163, 166, 170, 179, 185, 194, 198, 209, 213, 238, 254, 258, 271, 274, 287, 302, 312, 321, 325, 326, 334], "ζ = 1/2*": [21, 25, 32, 39, 43, 45, 48, 49, 55, 56, 59, 62, 67, 69, 71, 71, 73, 76, 80, 81, 90, 93, 96, 99, 110, 112, 117, 118, 122, 126, 126, 134, 141, 143, 144, 144, 154, 160, 163, 164, 164, 170, 180, 183, 194, 197, 212, 214, 243, 251, 258, 270, 271, 289, 302, 312, 312, 322, 327, 333], "ζ = 1": [34, 39, 41, 44, 44, 44, 50, 50, 52, 66, 66, 68, 69, 70, 72, 75, 77, 77, 81, 84, 85, 94, 100, 100, 108, 112, 114, 117, 123, 124, 126, 134, 142, 142, 143, 145, 154, 157, 163, 164, 166, 169, 182, 182, 195, 196, 213, 215, 249, 250, 255, 266, 270, 287, 302, 312, 315, 316, 323, 335]}, "(0, ζ, 0)": {"ζ = 0": [0, 0, 0, 33, 35, 35, 43, 45, 50, 53, 60, 60, 65, 69, 70, 72, 75, 77, 82, 82, 86, 86, 94, 99, 113, 114, 116, 120, 124, 125, 126, 130, 142, 143, 145, 146, 155, 156, 162, 163, 166, 176, 180, 184, 193, 198, 209, 213, 238, 254, 258, 271, 274, 288, 302, 312, 321, 325, 328, 329], "ζ = 1/2*": [21, 30, 39, 40, 44, 49, 55, 58, 62, 64, 64, 66, 69, 70, 75, 77, 77, 85, 85, 87, 93, 94, 95, 101, 111, 115, 117, 122, 124, 125, 130, 132, 141, 142, 144, 144, 155, 156, 159, 165, 168, 169, 179, 179, 197, 208, 208, 220, 240, 248, 255, 265, 277, 281, 304, 308, 311, 323, 324, 328], "ζ = 1": [34, 39, 41, 44, 44, 44, 50, 50, 52, 66, 66, 68, 69, 70, 72, 75, 77, 77, 81, 84, 85, 94, 100, 100, 108, 112, 114, 117, 123, 124, 126, 134, 142, 142, 143, 145, 154, 157, 163, 164, 166, 169, 182, 182, 195, 196, 213, 215, 249, 250, 255, 266, 270, 287, 302, 312, 315, 316, 323, 335]}, "(0, 0, ζ)": {"ζ = 0": [0, 0, 0, 33, 35, 35, 44, 45, 53, 55, 60, 60, 65, 69, 70, 72, 73, 75, 77, 82, 84, 86, 88, 99, 113, 114, 118, 120, 124, 124, 130, 133, 140, 143, 146, 146, 154, 160, 163, 166, 169, 170, 179, 185, 198, 198, 209, 213, 238, 254, 258, 274, 287, 293, 302, 312, 320, 321, 326, 328], "ζ = 1/4*": [7, 9, 24, 27, 27, 39, 44, 51, 55, 55, 57, 60, 66, 69, 70, 71, 73, 75, 77, 78, 86, 87, 92, 94, 104, 108, 118, 118, 126, 130, 135, 135, 141, 145, 145, 146, 155, 160, 162, 164, 168, 169, 180, 184, 198, 198, 209, 212, 240, 249, 263, 272, 287, 292, 304, 311, 320, 321, 326, 328], "ζ = 1/2": [16, 16, 18, 18, 41, 41, 45, 45, 57, 57, 62, 62, 65, 65, 71, 71, 73, 73, 75, 75, 87, 87, 94, 94, 101, 101, 117, 117, 128, 128, 140, 140, 145, 145, 145, 145, 159, 159, 161, 161, 168, 168, 182, 182, 198, 198, 211, 211, 244, 244, 268, 268, 289, 289, 308, 308, 321, 321, 327, 327]}}, "density_of_states": {"bin_width_cm-1": 20, "percent_of_modes": [0, 6, 10, 14, 10, 6, 7, 11, 8, 4, 4, 0, 4, 4, 2, 6, 4]}, "mean_frequency_cm-1": 146, "mean_frequency_by_element_cm-1": {"Rb": 61, "Cr": 183, "Cl": 161}, "debye_temperature_of_the_mean_frequency_K": 279, "widest_gap_cm-1": 17, "branch_groups": [{"branches": 44, "range_cm-1": [0, 187], "kinetic_energy_percent": {"Cl": 56, "Rb": 27, "Cr": 17}}, {"branches": 4, "range_cm-1": [193, 221], "kinetic_energy_percent": {"Cl": 93}}, {"branches": 6, "range_cm-1": [238, 294], "kinetic_energy_percent": {"Cl": 81, "Cr": 19}}, {"branches": 6, "range_cm-1": [302, 338], "kinetic_energy_percent": {"Cr": 55, "Cl": 45}}], "zero_point_energy_meV_per_atom": 27.1, "vibrational_free_energy_meV_per_atom": {"50 K": 26, "100 K": 20, "200 K": -5, "298 K": -40, "600 K": -193, "1000 K": -454}, "vibrational_entropy_J_per_K_mol_atoms": {"50 K": 6.6, "100 K": 16.2, "200 K": 30.1, "298 K": 39.3, "600 K": 56.3, "1000 K": 68.9}, "isochoric_heat_capacity_J_per_K_mol_atoms": {"50 K": 10.2, "100 K": 17.4, "200 K": 22.3, "298 K": 23.6, "600 K": 24.6, "1000 K": 24.8}, "isochoric_specific_heat_at_298_K_J_per_g_K": 0.485, "mean_on_site_force_constant_N_per_m": {"Rb": 21, "Cr": 134, "Cl": 67}, "rms_displacement_along_one_axis_at_298_K_Å": {"Rb": 0.188, "Cr": 0.138, "Cl": 0.155}, "rms_displacement_along_one_axis_at_0_K_Å": {"Rb": 0.061, "Cr": 0.052, "Cl": 0.063}, "rms_displacement_by_axis_at_298_K_Å": {"Rb": {"a": 0.178, "b": 0.17, "c": 0.218}, "Cr": {"a": 0.137, "b": 0.14, "c": 0.137}, "Cl": {"a": 0.151, "b": 0.155, "c": 0.159}}}, "measured": ["Measured on RbCrCl3 (phase not stated): heat capacity 131.1 J/(mol K) (298 K, adiabatic calorimetry)."], "ground_state": {"method": "r²SCAN+U+rVV10", "program": "dft", "energy_above_hull_meV_per_atom": 0, "magnetic_order": "ferrimagnetic"}, "notes_on_the_results": {"notes": ["The zone's boundary is listed only where a wave doubles the cell. The softest mode there has 46% of its kinetic energy on Cl, 34% on Rb and 20% on Cr, and moves the atoms mostly along b.", "The remaining notes are on the crystal's structure and ground state.", "Its opposed Cr moments are equal, as in an antiferromagnet, and it counts as ferrimagnetic only because no symmetry relates their sites."]}, "run_times": {"this_property": ["r²SCAN+U+rVV10 single point, 147 runs (spin-polarised): from 40 s (20 atoms, 64 k-points) to 3.4 min (40 atoms, 32 k-points) on 16 vCPUs, summing to 4.4 h.", "PBEsol+U single point, 4 runs (20 atoms, spin-polarised): from 14 s (15 k-points, light settings) to 26 s (24 k-points) on 4 vCPUs (Intel Xeon), summing to 79 s.", "PBEsol+U single point (20 atoms, 81 k-points, spin-polarised): 34 s on 16 vCPUs (Intel Xeon).", "PBEsol+U search for the lowest filling of the orbitals, 2 runs (20 atoms, 9 k-points, spin-polarised, light settings): 16 to 27 s each on 4 vCPUs (Intel Xeon).", "PBEsol+U relaxation (20 atoms, 24 k-points, spin-polarised, 5 steps): 19 s on 16 vCPUs (Intel Xeon).", "PBEsol+U single point with band energies, 3 runs (20 atoms, 81 k-points, spin-polarised): from 25 s (bands at 15 k-points) to 73 s (bands at 57 k-points) on 16 vCPUs (Intel Xeon), summing to 2.3 min.", "PBEsol+U DFPT permittivity and Born charges with their ground state (20 atoms, 36 k-points, further k-points of its own for the field's response, spin-polarised): 89 s on 16 vCPUs (Intel Xeon).", "phonopy, phonon spectrum and thermal properties from given force constants (20 atoms): 6 s on 4 vCPUs (AMD EPYC).", "phonopy, phonon density of states from given force constants (20 atoms): 3 s on 4 vCPUs (AMD EPYC).", "phonopy, phonon dispersion from given force constants (20 atoms): 1 s on 4 vCPUs (AMD EPYC).", "Together these used 71 vCPU-hours."]}}